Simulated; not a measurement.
{"material": "R-3m PdCoO₂(0001) on I4/mmm NbPd₃(112)", "family": "joints between two conductors", "design": {"substrate": "NbPd3", "film": "PdCoO2", "fit": 1}, "method": "One abrupt interface between two stoichiometric slabs in vacuum, at 0 K, with the film strained to the substrate. Indices are on the axes of each space group's standard setting. Each crystal was relaxed beforehand in r²SCAN+rVV10 in VASP. The learned potential PET-MAD ranked its faces and endings, and with D3 chose the arrangement, and but for magnetic metals and some other magnets set the film's thinning and inner displacements and each slab's far face, which DFT holds as they are. r²SCAN+rVV10 in our DFT code (PAW, 480 eV, dipole correction) relaxed up to 6 Å on each side of the interface, and the same atoms of each slab alone, for up to three pairs of endings. The values are those of the pair with the highest work of separation less the cost of its two cuts, which is the potential's less what the bare slabs gain in DFT.", "check_against_measurements": {"summary": "The works were compared with published values for 30 pairs. The 6 pairs of solid elements, whose values rest on estimated surface energies, were 0.27 J/m² off (root mean square), but the 24 of a metal on a carbide, nitride or boride, mostly measured as liquid drops and then raised by 28% (the median by which the solid metals' calculated surface energies exceed their liquids' measured surface tensions), were 1.3 J/m² too high on average, and their differences hardly beat predicting none (1.15 against 1.26 J/m²). The work functions of 41 faces, nearly all of elements, were 0.31 eV off, and 0.11 eV too low on average. Works between other compounds, and the distance, are unchecked. About a fifth of the library was added after this comparison: most of its magnets, ordered alloys and semimetals, every crystal of over 24 atoms, and those with Pr, Nd or a noble gas.", "properties": {"work of separation": {"bar": "missed, with an error in a change of 1.18 J/m², against a bar of 0.45 and 1.44 for predicting no change", "least_change_taken_as_resolved": "1.45 J/m²"}, "contact potential": {"bar": "missed, with an error in a change of 0.41 eV, against a bar of 0.30 and 0.82 for predicting no change", "least_change_taken_as_resolved": "0.45 eV"}}}, "warnings": ["Nothing tests how far the two crystals would react in time, or whether this interface could be grown. Other faces, endings or oxygen contents can give very different values."], "substrate": {"formula": "NbPd3", "space_group": "I4/mmm", "lattice_lengths_A": [3.896, 3.896, 7.995], "face": "(112)", "cells_in_the_ending": 1, "outer_planes_before_relaxing": "NbPd₃, NbPd₃ at 2.3 Å", "on_the_relaxed_bare_face": "each element's outermost atom lies at a depth of 0.0 Å for Pd and 0.3 Å for Nb", "bare_work_function_eV": 4.93}, "film": {"formula": "PdCoO2", "space_group": "R-3m", "lattice_lengths_A": [2.817, 2.817, 17.74], "face": "(0001)", "cells_in_the_ending": 1, "outer_planes_before_relaxing": "Pd, O at 2.0 Å, Co at 3.0 Å", "on_the_relaxed_bare_face": "each element's outermost atom lies at a depth of 0.0 Å for Pd, 2.1 Å for O and 3.0 Å for Co", "note": "The lattice lengths are the unstrained crystal's, and the bare levels the strained film's.", "bare_work_function_eV": 4.6}, "fit": "4 cells of PdCoO₂(0001) on 1 of NbPd₃(112), with [10-10] along [11-1], in 26.8 Å² and 56 atoms; the film is strained by −0.5% and −2.2% in the plane and +0.8% along its normal", "values": {"work_of_separation_J_per_m2": 5.08, "shortest_distance_across_A": 2.58, "contact_potential_eV": -0.33}, "standard_errors": {}, "definitions": {"work_of_separation_J_per_m2": "The energy to part the interface into two relaxed slabs, with the film still strained.", "shortest_distance_across_A": "The shortest distance between an atom of the substrate and one of the film.", "contact_potential_eV": "The film's work function less the substrate's, on the bare faces that join."}, "search": ["the learned potential PET-MAD, with D3's dispersion, relaxed 32 placings of 2 pairs of endings, and has a work of separation of 5.22 J/m² for this one", "NbPd₃ ends, before relaxing and in one cell of its face, in NbPd₃, NbPd₃ at 2.3 Å", "PdCoO₂ ends, before relaxing and in one cell of its face, in Pd, O at 2.0 Å, Co at 3.0 Å"], "other_endings": [], "bonding": "shortest distance across 2.58 Å (Pd–Nb, the film's atom first); contacts within 1.17 times their covalent radii and 0.7 Å of both atoms' shortest: Pd–Nb 11.2 per nm² at 2.58–2.66 Å, Pd–Pd 33.6 per nm² at 2.72–2.79 Å", "structure": {"cell_A": [[4.855, 0.0, 0.0], [0.0, 5.51, 0.0], [0.0, 0.0, 38.4]], "symbols": "Nb Pd Pd Pd Nb Pd Pd Pd Nb Pd Pd Pd Nb Pd Pd Pd Nb Pd Pd Pd Nb Pd Pd Pd O Co O Pd O Co O Pd O Co O Pd O Co O Pd O Co O Pd O Co O Pd O Co O Pd O Co O Pd", "substrate_atoms": 24, "positions_from_the_learned_potential_A": [[1.92, 2.76, 7.72], [1.9, 0.0, 7.49], [4.29, 1.38, 7.56], [4.29, 4.14, 7.56], [3.44, 5.51, 9.72], [3.48, 2.75, 9.81], [1.03, 4.13, 9.83], [1.03, 1.38, 9.82], [0.16, 2.76, 12.07], [0.16, -0.0, 12.07], [2.59, 1.38, 12.07], [2.59, 4.13, 12.07], [1.7, 5.51, 14.33], [1.7, 2.76, 14.32], [4.13, 4.13, 14.32], [4.13, 1.38, 14.32], [3.27, 2.75, 16.61], [3.24, 0.0, 16.57], [0.83, 1.38, 16.57], [0.83, 4.13, 16.57], [4.84, 5.51, 18.95], [4.79, 2.75, 18.81], [2.41, 4.13, 18.79], [2.41, 1.37, 18.79], [4.8, 0.0, 30.91], [3.98, 4.13, 30.03], [3.17, 2.75, 29.02], [3.17, 2.75, 27.06], [3.18, 2.75, 25.07], [4.78, 5.51, 24.1], [3.97, 4.14, 23.13], [3.98, 4.12, 21.02], [4.8, 2.76, 30.91], [3.98, 1.38, 30.03], [3.17, 5.51, 29.02], [3.17, 5.51, 27.06], [3.17, 5.51, 25.07], [4.78, 2.75, 24.1], [3.97, 1.37, 23.13], [3.98, 1.39, 21.02], [2.37, 1.38, 30.91], [1.56, 0.0, 30.03], [0.74, 4.13, 29.02], [0.74, 4.13, 27.06], [0.74, 4.13, 25.07], [2.35, 1.37, 24.1], [1.53, 5.51, 23.15], [1.55, 0.0, 21.03], [2.37, 4.13, 30.91], [1.56, 2.76, 30.03], [0.74, 1.38, 29.02], [0.74, 1.37, 27.06], [0.74, 1.38, 25.07], [2.35, 4.13, 24.1], [1.53, 2.75, 23.14], [1.57, 2.76, 21.06]], "relaxed_positions_A": [[1.92, 2.76, 7.72], [1.9, 0.0, 7.49], [4.29, 1.38, 7.56], [4.29, 4.14, 7.56], [3.44, 5.51, 9.72], [3.48, 2.75, 9.81], [1.03, 4.13, 9.83], [1.03, 1.38, 9.82], [0.16, 2.76, 12.07], [0.16, 0.0, 12.07], [2.59, 1.38, 12.07], [2.59, 4.13, 12.07], [1.72, 5.51, 14.34], [1.71, 2.76, 14.32], [4.14, 4.13, 14.32], [4.14, 1.38, 14.32], [3.3, 2.75, 16.63], [3.25, -0.0, 16.57], [0.84, 1.37, 16.58], [0.84, 4.14, 16.58], [4.87, 5.51, 18.93], [4.8, 2.75, 18.82], [2.42, 4.13, 18.79], [2.42, 1.38, 18.79], [4.81, 0.0, 30.95], [3.99, 4.14, 30.07], [3.18, 2.76, 29.06], [3.18, 2.75, 27.1], [3.19, 2.75, 25.1], [4.79, 5.51, 24.13], [3.98, 4.14, 23.15], [4.0, 4.13, 21.02], [4.81, 2.76, 30.95], [3.99, 1.38, 30.07], [3.18, 5.51, 29.06], [3.18, 5.51, 27.1], [3.18, 5.51, 25.11], [4.8, 2.75, 24.12], [3.98, 1.37, 23.15], [4.0, 1.38, 21.02], [2.38, 1.38, 30.95], [1.57, 0.0, 30.07], [0.75, 4.13, 29.06], [0.75, 4.13, 27.1], [0.75, 4.13, 25.11], [2.37, 1.37, 24.13], [1.55, 5.51, 23.17], [1.52, -0.0, 21.02], [2.38, 4.14, 30.95], [1.57, 2.76, 30.07], [0.75, 1.38, 29.06], [0.75, 1.38, 27.1], [0.75, 1.38, 25.11], [2.37, 4.13, 24.13], [1.55, 2.75, 23.15], [1.6, 2.75, 21.07]], "largest_force_eV_per_A": 0.012}, "run_times": ["structure search with the learned potential PET-MAD and D3 (56 atoms): 111 s on 16 vCPUs (Intel Xeon).", "r²SCAN+rVV10 relaxation of a slab in our DFT code, 3 runs (24 to 56 atoms): 27 to 177 s each on 16 vCPUs (AMD EPYC, Intel Xeon).", "r²SCAN+rVV10 single point of a slab in our DFT code, 3 runs (24 to 56 atoms): 38 to 282 s each on 16 vCPUs (AMD EPYC)."]}